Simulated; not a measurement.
{"formula": "KNi(SO4)F", "space_group": "Pna2_1", "property": "band gap", "method": {"name": "HSE06, without phonons or spin–orbit coupling", "program": "dft", "known_error": "In our tests on 44 magnetic insulators of 3d metals, HSE06 missed the measured gap, mostly an edge of absorption, by 0.7 eV on average, and was usually too wide."}, "notes": ["Whether the gap is direct is judged in the zone of the magnetic cell, which is twice as large as the crystal's primitive cell and folds its bands.", "Excitations within a partly filled d shell can absorb light far below this gap.", "The remaining notes are on the crystal's structure and ground state.", "r²SCAN+U can choose the wrong magnetic order, or give one to a crystal that really has none."], "structure": {"cell": {"a": 12.885, "b": 6.423, "c": 10.67}, "sites": [["K", "4a", 0.1082, 0.1956, 0], ["K", "4a", 0.1291, 0.7727, 0.2573], ["Ni", "4a", 0.1248, 0.5007, 0.5457], ["Ni", "4a", 0.2499, 0.2549, 0.2946], ["S", "4a", 0.003, 0.6609, 0.7971], ["S", "4a", 0.1806, 0.0029, 0.5434], ["O", "4a", 0.0117, 0.4814, 0.4055], ["O", "4a", 0.0152, 0.5272, 0.6843], ["O", "4a", 0.0893, 0.2044, 0.2785], ["O", "4a", 0.093, 0.7982, 0.8173], ["O", "4a", 0.1103, 0.8229, 0.5222], ["O", "4a", 0.1155, 0.1853, 0.5697], ["O", "4a", 0.2468, 0.4619, 0.1484], ["O", "4a", 0.2466, 0.0309, 0.4304], ["F", "4a", 0.2301, 0.4946, 0.4096], ["F", "4a", 0.2405, 0.53, 0.6659]], "relaxed_in": "r²SCAN+U (U = 2.4 eV on Ni)", "starting_structure": "a calculated one from the Materials Cloud three-dimensional crystals database, as copied in the data set Massive Atomic Diversity"}, "values": {"band_gap_eV": 5.74, "gap_type": "direct", "least_direct_gap_eV": 5.74, "sizes_of_the_largest_moments_within_atomic_spheres_μB": {"Ni": 1.74}}, "ground_state": {"method": "r²SCAN+U", "program": "dft", "energy_above_hull_meV_per_atom": 0, "band_gap_eV": 4.49, "magnetic_order": "antiferromagnetic"}, "run_times": {"this_property": ["HSE06 single point with band energies (128 atoms, 4 k-points, bands at 1 k-point, spin-polarised): 2.7 min on 32 vCPUs (AMD EPYC)."]}}